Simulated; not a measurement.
{"material": "amorphous Hf₆₀Sc₃₀Al₁₀ oxynitride with 31% N", "nominal_atomic_percent": {"Al": 3.91, "Hf": 23.45, "N": 18.88, "O": 42.03, "Sc": 11.73}, "how_its_cells_were_made": "The learned potential PET-MAD-S 1.6 cooled 6 melts of about 100 atoms (starting temperature 4400 to 4500 K) at 98 to 300 K/ps, with its pressure corrected to DFT's, to 45% of their starting temperature, and then to 300 K in a few ps. VASP, in r²SCAN+rVV10 without spin, then relaxed each glass's atoms and volume at 0 K. Springs kept the hot anions from pairing. So fast a quench leaves more disorder than a real glass has, and the composition may really crystallise or unmix.", "cell": "Number 1 of 6. One cell's values scatter about the glass's.", "atoms_in_the_cell": {"Al": 4, "Hf": 24, "N": 19, "O": 42, "Sc": 11}, "structure": {"method": "A learned potential's quench, last relaxed in r²SCAN+rVV10 by our DFT code.", "cubic_cell_side_angstrom": 10.751, "positions_angstrom": {"Al": [[9.4, 4.18, 6.99], [8.24, 2.68, 2.94], [5.78, 9.36, 2.26], [2.13, 1.33, 9.99]], "Hf": [[4.79, 6.88, 4.95], [1.66, 6.93, 5.02], [2.27, 1.11, 5.57], [7.53, 6.82, 7.16], [7.49, 10.58, 5.57], [5.39, 7.23, 9.94], [6.27, 4.12, 8.58], [8.92, 5.14, 10.11], [0.92, 3.47, 2.39], [6.36, 3.97, 5.17], [4.2, 1.93, 2.59], [1.4, 6.08, 10.36], [6.64, 1.96, 0.08], [7.43, 7.92, 4.14], [1.31, 10.5, 2.6], [9.03, 5.24, 4.18], [3.75, 7.04, 1.98], [7.46, 10.47, 8.77], [4.1, 10.41, 0.04], [9.77, 1.82, 0.2], [8.59, 10.45, 2.56], [0.58, 9.53, 10.46], [3.06, 4.11, 4.88], [8.49, 8.14, 0.02]], "N": [[9.84, 3.55, 3.33], [5.82, 6.11, 8.19], [3.28, 6.11, 3.83], [6.99, 6.1, 5.18], [10.62, 2.84, 7.05], [10.19, 9.55, 1.54], [2.21, 9.93, 0.91], [4.61, 5.8, 0.7], [5.46, 7.8, 3.26], [8.17, 1.48, 1.52], [7.32, 8.58, 6.19], [1.97, 5.41, 6.33], [3.2, 0.19, 9.01], [7.24, 3.92, 10.46], [0.43, 0.71, 9.87], [7.23, 4.18, 3.22], [2.9, 5.36, 9.2], [5.86, 0.38, 9.78], [8.46, 1.44, 9.39]], "O": [[4.91, 2.89, 9.38], [0.4, 0.55, 4.47], [9.04, 9.36, 4.28], [1.36, 2.93, 4.54], [10.04, 6.75, 0.44], [8.88, 7.01, 8.77], [1.08, 7.93, 9.22], [6.72, 10.02, 3.73], [3.78, 0.08, 6.38], [8.77, 6.92, 3.02], [10.0, 3.75, 0.39], [0.32, 5.99, 3.77], [4.83, 2.81, 4.36], [1.11, 8.72, 3.75], [0.56, 1.6, 1.82], [3.45, 7.84, 6.08], [8.37, 1.3, 4.17], [3.26, 1.65, 0.64], [2.91, 0.62, 3.63], [4.79, 8.58, 0.83], [3.97, 8.1, 8.82], [7.37, 6.42, 0.24], [8.23, 4.6, 8.19], [6.15, 2.99, 6.96], [1.71, 4.56, 0.86], [5.39, 3.03, 1.37], [9.31, 9.52, 9.57], [6.87, 8.56, 9.53], [9.52, 5.9, 6.31], [7.44, 9.15, 1.51], [2.09, 2.93, 9.44], [4.66, 5.03, 5.88], [1.17, 10.73, 6.89], [0.66, 8.09, 6.39], [2.94, 3.5, 2.8], [6.43, 0.35, 7.12], [9.17, 0.01, 6.67], [8.44, 3.67, 5.59], [2.99, 2.72, 6.59], [0.09, 5.21, 8.92], [1.83, 7.21, 1.31], [5.17, 0.23, 1.82]], "Sc": [[10.67, 6.92, 7.82], [2.87, 9.5, 7.6], [6.38, 4.86, 1.39], [3.5, 3.84, 10.67], [1.62, 3.91, 7.82], [3.65, 6.28, 7.64], [4.72, 1.31, 7.9], [10.62, 9.69, 5.53], [0.0, 7.48, 2.36], [10.27, 1.06, 8.01], [10.14, 2.3, 5.0]]}}, "density": {"method": "The volume that VASP's r²SCAN+rVV10 gave after the learned potential's quench.", "known_error": "It was 4% from the measured density (root mean square) in 45 oxide glasses and dense films.", "g_per_cm3": 7.78}, "thermal_conductivity": {"method": "Calculated by the harmonic theory of Allen and Feldman, in r²SCAN+rVV10 without spin, by our plane-wave PAW DFT code. That relaxed the cell's atoms again at its volume, to 0.003 eV/Å, and found its force constants by perturbation theory, at 500 eV and Γ. They were interpolated to 4×4×4 wavevectors, with the long-ranged forces of the Born charges. A mode's diffusivity sums its couplings to the others by the heat flux, and we gave that sum's delta function a Gaussian's standard deviation of 1.2 meV, which is four spacings of the lower half of the modes. The modes have Bose–Einstein statistics, and the structure is frozen at every temperature. Anharmonicity, the long free paths of sound waves, any electrons' heat and a film's interfaces are left out.", "known_error": "It usually reads low, and it failed its check on films. For about 55 bulk oxide glasses at room temperature, it gave a median 0.8 of the measured value, and 0.65 to 1.1 for eight in ten. About a quarter of those were measured as diffusivities, which we multiplied by our own heat capacities. For 19 oxide and nitride films the median was 0.8 too, but that range was 0.5 to 1.6, and it predicted the changes between one laboratory's films no better than assuming none. In–Zn and In–Ga–Zn oxides read 0.45 to 0.75, and no oxide of Hf or Zr could be checked. Other temperatures are nearly unchecked, and the cold values can be much lower still, as Si₃N₄'s was at 100 K.", "at_300_k_w_per_m_k": 0.818, "along_x_y_and_z_at_300_k_w_per_m_k": [0.772, 0.869, 0.813], "by_temperature_w_per_m_k": {"100 K": 0.383, "150 K": 0.544, "200 K": 0.666, "250 K": 0.755, "300 K": 0.818, "400 K": 0.897, "500 K": 0.941, "600 K": 0.968}}, "dielectric_response": {"method": "Perturbation theory in r²SCAN+rVV10 by our DFT code, on a shifted 2×2×2 mesh, with the ions' part from the harmonic modes at Γ. One soft mode can dominate that part in a cell.", "known_error": "These weren't themselves checked against measurements. In 356 oxide cells both constants were a median 2% above those of a method in VASP, whose static constant erred by about 25% against measured oxides. That one was 1.6 to 1.8 times too high for five of nine films with much La or Zr, and only 0.4 to 0.6 of the four highest measured constants, those of Nb₂O₅, SrTa₂O₆, LaLuO₃ and a bismuth borate.", "electronic_dielectric_constant": 5.14, "static_dielectric_constant": 20.8, "mean_born_charges_e": {"Al": 2.86, "Hf": 4.76, "N": -3.1, "O": -2.57, "Sc": 3.75}}, "notes_on_the_results": {"remarks": ["3 of the 6 melts showed Bragg peaks at first, and ended amorphous only when cooled again, faster."]}, "run_times": ["r²SCAN+rVV10 relaxation, perturbation theory with a field and Allen–Feldman sums in our DFT code (100 atoms): 755 s on 16 vCPUs (AMD EPYC)."]}